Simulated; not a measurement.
{"title": "A matched pair for the selective deposition of Ru: RuO₄, with EtOH as the inhibitor, on TiN(100) and on SiO₂", "precursor": "RuO₄ [ruthenium tetroxide]", "inhibitor": "EtOH [ethanol]", "co-reactant": "H₂ [hydrogen]", "series": ["Selective deposition: each precursor, after EtOH [ethanol], on two surfaces. The first is bare TiN(100), and the second is amorphous SiO₂ with 4.1 OH per nm²", "Selective deposition: RuO₄ [ruthenium tetroxide], after each inhibitor, on two surfaces. The first is bare TiN(100), and the second is amorphous SiO₂ with 4.1 OH per nm²"], "method": "Plane-wave PAW DFT, on periodic slabs. Learned potentials quenched any glass and proposed the poses and paths, and r²SCAN+rVV10 refined the lowest, so it gives the structures, bond lengths and charges. The other functionals' energies are single points on those structures, with hybrids only where the slab has a gap. A lower pose or path may exist, and only a few sorts of first reaction were searched. On a layer those were up to three sorts at what is left of the surface, and one attack on the inhibitor.", "known_errors": "Such calculations failed our test of whether they predict a measured selectivity. A kinetic rule, which we fixed beforehand, turned their energies into a call of growth on one surface, on the other, or with no selectivity. It was right for 22 of 50 published cases (44%), where always saying “no selectivity” is right for 25. Of the 25 selective cases it got 6 and had 3 backwards, and it called 9 of the other 25 selective. Where all the functionals agreed it was right for 19 of 38. On 24 further cases it got 11, as does that same guess. This tests the slabs, the energies and that rule together, and says nothing of any one energy's accuracy. The simpler comparisons of rates that are given here weren't tested themselves, and neither they nor the methods' agreement should be read as a forecast of whether or where a film grows. Each surface is one small, ideal patch, which is taken to stay as it is. A rate is that of the most reactive site that was found, however scarce, so a face with few such sites can seem as reactive as one with many. Steps, grain boundaries, dirt, later reactions, the precursor's decomposition in the gas and the growth of nuclei are left out, so a ratio of first steps' rates isn't a film's selectivity. This method's transition states missed our check against measurements: r²SCAN+rVV10 put 18 of 19, mostly of small molecules on silicon and metals, lower against the gas than experiments do, and was off by 0.38 eV on average (76% of their mean size, or 3.7 decades in a rate at 250 °C), and rev-vdW-DF2 by 0.30 eV (59%). A second check judged r²SCAN+rVV10's mean errors by pass marks that we fixed beforehand. Its measurements are mostly of small molecules, and its desorptions mostly of weakly bound ones, near 200 K. The 55 free-energy barriers to desorption from metals were 22% off, mostly too high, which passes, but is no better than guessing one value for all (rev-vdW-DF2 was 30% off, mostly too low, and misses). Without Au and Ag r²SCAN+rVV10's error is 32%, which would miss. The 31 on bare oxides and graphite were 18% off, which passes (rev-vdW-DF2 was 29% off, and misses). The 20 prefactors of desorption were 1.5 decades off, mostly too high, which only just passes, but is no better than guessing one value for all. The 16 free-energy barriers to a first reaction on metals were 26% off, mostly too low, which misses (rev-vdW-DF2 was 26% off, mostly too low, and misses). The 14 free-energy barriers to a layer's decomposition on metals were 51% off, mostly too high, which misses, and is no better than guessing one value for all (rev-vdW-DF2 was 50% off, and misses). The worst was four times too high, in a perfect layer that left its fragments no free site, and 3 more layers gave no value. The 10 chances that a precursor reacts at a collision were 4.2 decades off, too high in 8, which misses, and is no better than guessing one value for all (rev-vdW-DF2 was 4.0 decades off, too high in 8, and misses). About half of those references are our estimates from the dose that saturates a face, whereas the calculation is for its best site. The 12 chances that H₂ or CH₄ reacts at a collision with a metal were 1.6 decades off, too high in 12, which passes (rev-vdW-DF2 was 1.0 decades off, too high in 10, and passes). The 43 full layers' densities were 27% off, which misses. On metals the outcome was right for 42 of 43 molecules that react on heating, and 18 of 27 that leave whole, which misses. Another 5 of its slowest cases hadn't ended. No rate was checked for a precursor of Mo, Ru or Hf, on a native oxide, or for any precursor on a layer. The SiO₂ slab isn't in its lowest form. The values here count from the slab as it was prepared, unless they say otherwise.", "definitions": "Energies are electronic ones, in eV, with no zero-point term. A binding energy, a top and a reaction energy count from the surface and the molecule apart, and are negative where they lie lower. A reaction's top is its highest saddle, or what stands in for one, and its products may lie higher still. Its barrier is that top above the whole molecule's bound state, as it's given. No barrier was searched between that state and the gas or a path's start, so the desorption barrier is taken as the binding's size. A reaction's values are those of the site where its path was followed, and its product may lie lower at another. A table of the fastest reaction's rates takes each method's own fastest at each temperature. But on a layer each reaction's way in from the gas was followed too, and gives the top where it's the harder step. A layer's loss counts from the intact layer, with any co-reactant apart. It's that of one of the better-held molecules, so a weaker one may go sooner, and the last ones later. A method that has no value for it is given r²SCAN+rVV10's in the fates. Those and the uptakes are a freshly dosed layer's, before any co-reactant. A star marks what is bound to the surface, and ·H a molecule or ligand that has taken up a hydrogen.", "rates": {"about": "Rates are by transition-state theory, from each named method's energies on r²SCAN+rVV10's structures, with a value for each temperature. The spread is the range of the methods' logarithms. rev-vdW-DF2 and optB88-vdW are close kin, so their agreement shows little. Gases are ideal, with their translation, rigid rotation, symmetry number and spin. Calculated vibrations are r²SCAN+rVV10's harmonic ones, of the whole molecule and of the surface's light atoms that it engages. A small imaginary one counts as real, and any under 50 cm⁻¹ is raised to that. Vibrations from the clean face are r²SCAN+rVV10's harmonic ones for the same sort of state without the inhibitor, so they leave out any entropy that crowding takes. Estimated vibrations come from a rule of ours, which turns a gas's rigid motions into soft vibrations and is fitted to calculated ones, so their prefactors are only typical ones. On 919 calculated states, most of them outside that fit, it misses the free energy's thermal part by 12% on average (about 13-fold in a rate at 280 °C), and by far more with bulky ligands, so it's shifted to match a like calculated state where there is one. Every site is taken to cover 0.2 nm², to match the calculated one, to ignore its neighbours and to trap each molecule that strikes it while it's empty. Desorption follows from that by detailed balance. “At once” marks a constant over kT/h, about 10¹³ s⁻¹, where this theory fails and no spread is given. A reaction's rate is how fast an unreacted site is converted for good, if that were its only reaction. A product can fall back until its by-product leaves, or until a further step uses it up, which is assumed to take a second. Only the time that a site spends unreacted is counted, so a rate can exceed that step's. A layer's group that leaves as a molecule counts as lost only once it's in the gas. An H atom that splits off an arriving molecule on a metal is assumed not to return. The rate includes the wait for a molecule, so it can't exceed the collisions, and methods that all reach that limit may still differ on the barrier. Tunnelling, other conformers and a weakly bound molecule's free gliding are left out, so the spread isn't the whole error. These are single steps on an ideal face, and not rates of growth.", "celsius": [150, 250, 350], "pressures_Pa": {"precursor": 10, "inhibitor": 100, "co-reactant": 100}}, "surfaces": {"TiN(100)": {"is": "bare TiN(100)", "work_function_eV": {"r²SCAN+rVV10": 2.79}}, "SiO₂": {"is": "amorphous SiO₂ with 4.1 OH per nm²", "note": "This is one patch of 1.5 nm² of one glass, whose sites differ from each other and from other patches'. It has strained small rings, and hollows about 5 Å deep.", "slab's_band_edges_from_the_vacuum_eV": {"r²SCAN+rVV10": {"highest_filled": -8.15, "lowest_empty": -1.93}, "HSE06-D3(BJ)": {"highest_filled": -9.09, "lowest_empty": -1.75}}}}, "precursor_on_the_clean_surfaces": {"TiN(100)": {"cell": "1.16 nm², 104 atoms before the gas, 3×3 k-points and 540 eV", "doubts": ["Some of these results are doubtful; see the notes after them."], "whole_molecule": {"held_by": "4 bonds between its O and the face's Ti and 1 bond between its Ru and the face's N", "shortest_distances_Å": {"its O to the face's Ti": 1.73, "its Ru to the face's N": 1.98}, "its_most_stretched_bond": "Ru–O, by 22%", "bader_charge_of_the_bound_molecule_e": -2.63, "binding_energy_eV": {"r²SCAN+rVV10": -8.75, "rev-vdW-DF2": -7.29, "optB88-vdW": -7.72, "spread": "1.46 eV (17%)"}, "vibrations": "calculated", "desorption": {"log10_prefactor_per_second_at_250_C": 17.5, "log10_rate_constant_per_second": {"r²SCAN+rVV10": [-85.8, -66.1, -52.7], "rev-vdW-DF2": [-68.4, -51.9, -40.8], "optB88-vdW": [-73.5, -56.1, -44.3], "spread": [17.4, 14.2, 11.9]}}}, "fastest_reaction_by_r²SCAN+rVV10_at_250_C": {"equation": "RuO₄ → RuO₂* + O* + O*, in which further bonds part too", "doubts": ["Some of these results are doubtful; see the notes after them."], "sort": "scission of its Ru–O bond", "lengths_at_its_top_Å": {"Ru–O, parting": 2.93}, "bader_charge_of_the_gas's_atoms_at_its_end_e": -3.13, "reaction_energy_eV": {"r²SCAN+rVV10": -7.85, "rev-vdW-DF2": -6.43, "optB88-vdW": -6.95, "spread": "1.42 eV (18%)"}, "vibrations": "calculated", "log10_prefactor_per_second_at_250_C": 12.9, "notes_on_the_results": {"doubts": ["By r²SCAN+rVV10 at 250 °C its product mostly falls back, so its rate rests on the assumed further step, and would be higher if that is quicker.", "One of its bonds parts where no saddle was located, so its saddle is that of another stage.", "Bonds other than its own changed too, and the energies include that."]}}, "notes_on_the_results": {"doubts": ["The bound molecule has a bond far longer than in the gas (Ru–O, by 22%), so it's only loosely called whole."]}}, "SiO₂": {"cell": "1.45 nm², 101 atoms before the gas, 1×1 k-points and 540 eV", "whole_molecule": {"held_by": "no bond or hydrogen bond, going by distances", "shortest_distances_Å": {"its Ru to the face's O": 3.24}, "bader_charge_of_the_bound_molecule_e": -0.02, "binding_energy_eV": {"r²SCAN+rVV10": -0.64, "rev-vdW-DF2": -0.49, "optB88-vdW": -0.7, "HSE06-D3(BJ)": -0.7, "ωB97M-V": -0.62, "spread": "0.21 eV (33%)"}, "vibrations": "calculated", "desorption": {"log10_prefactor_per_second_at_250_C": 15.2, "log10_rate_constant_per_second": {"r²SCAN+rVV10": [8.9, 10.1, 10.9], "rev-vdW-DF2": [10.6, 11.5, 12.1], "optB88-vdW": [8.2, 9.5, 10.4], "HSE06-D3(BJ)": [8.2, 9.6, 10.5], "ωB97M-V": [9.1, 10.3, 11.1], "spread": [2.4, 2.0, 1.7]}}}, "fastest_reaction_by_r²SCAN+rVV10_at_250_C": {"equation": "O–H* + RuO₄ → O–RuO₃(OH)*", "doubts": ["Some of these results are doubtful; see the notes after them."], "sort": "addition of the face's O–H to its oxo ligand", "lengths_at_its_top_Å": {"O–H, parting": 1.39, "H–O, forming": 1.07, "Ru–O, forming": 2.22}, "bader_charge_of_the_gas's_atoms_at_its_end_e": -0.1, "reaction_energy_eV": {"r²SCAN+rVV10": 0.51, "rev-vdW-DF2": 0.62, "optB88-vdW": 0.41, "HSE06-D3(BJ)": 0.64, "ωB97M-V": 0.67, "spread": "0.26 eV (51%)"}, "vibrations": "calculated", "log10_prefactor_per_second_at_250_C": 11.0, "notes_on_the_results": {"doubts": ["By r²SCAN+rVV10 at 250 °C its product mostly falls back, so its rate rests on the assumed further step, and would be higher if that is quicker."]}}}}, "inhibitor_on_the_clean_surfaces": {"TiN(100)": {"cell": "1.16 nm², 104 atoms before the gas, 3×3 k-points and 540 eV", "whole_molecule": {"held_by": "1 bond between its O and the face's Ti and 1 hydrogen bond between its H and the face's N", "shortest_distances_Å": {"its O to the face's Ti": 2.28, "its H to the face's N": 2.18}, "bader_charge_of_the_bound_molecule_e": -0.03, "binding_energy_eV": {"r²SCAN+rVV10": -0.9, "rev-vdW-DF2": -0.77, "optB88-vdW": -0.86, "spread": "0.13 eV (14%)"}, "vibrations": "calculated", "desorption": {"log10_prefactor_per_second_at_250_C": 16.7, "log10_rate_constant_per_second": {"r²SCAN+rVV10": [7.2, 9.0, 10.2], "rev-vdW-DF2": [8.7, 10.2, 11.2], "optB88-vdW": [7.6, 9.4, 10.5], "spread": [1.5, 1.2, 1.0]}}}, "fastest_reaction_by_r²SCAN+rVV10_at_250_C": {"equation": "EtOH → OEt* + H*, by O–H scission, with the H going to the face's N", "doubts": ["Some of these results are doubtful; see the notes after them."], "sort": "scission of its O–H bond at the face's N", "lengths_at_its_top_Å": {"O–H, parting": 1.27, "H–N, forming": 1.26}, "bader_charge_of_the_gas's_atoms_at_its_end_e": -0.27, "vibrations": "calculated", "log10_prefactor_per_second_at_250_C": 12.6, "notes_on_the_results": {"doubts": ["By r²SCAN+rVV10 at 250 °C its H could return within a second, so its rate holds only if that H is carried off."]}}, "other_reactions": [{"equation": "EtOH → C₂H₅O* + H*, by C–H scission, with the H going to the face's N", "notes_on_the_results": {"doubts": ["At 250 °C its product mostly falls back."]}}, {"equation": "EtOH → C₂H₅O* + H*, by C–H scission, on the face's metal atoms"}]}, "SiO₂": {"cell": "1.45 nm², 101 atoms before the gas, 1×1 k-points and 540 eV", "whole_molecule": {"held_by": "1 hydrogen bond between its O and the face's H and 1 hydrogen bond between its H and the face's O", "shortest_distances_Å": {"its O to the face's H": 1.59, "its H to the face's O": 1.91}, "bader_charge_of_the_bound_molecule_e": 0.04, "binding_energy_eV": {"r²SCAN+rVV10": -1.0, "rev-vdW-DF2": -0.98, "optB88-vdW": -1.11, "HSE06-D3(BJ)": -1.01, "ωB97M-V": -0.96, "spread": "0.15 eV (15%)"}, "vibrations": "calculated", "desorption": {"log10_prefactor_per_second_at_250_C": 17.0, "log10_rate_constant_per_second": {"r²SCAN+rVV10": [6.3, 8.3, 9.7], "rev-vdW-DF2": [6.5, 8.5, 9.9], "optB88-vdW": [5.0, 7.3, 8.8], "HSE06-D3(BJ)": [6.1, 8.2, 9.6], "ωB97M-V": [6.7, 8.7, 10.0], "spread": [1.7, 1.4, 1.2]}}}, "fastest_reaction_by_r²SCAN+rVV10_at_250_C": {"equation": "OH* + EtOH → OEt* + H₂O", "doubts": ["Some of these results are doubtful; see the notes after them."], "sort": "condensation of its O–H with the face's O–H group", "lengths_at_its_top_Å": {"O–H, parting": 1.16, "Si–O, forming": 1.79, "H–O, forming": 1.18}, "reaction_energy_with_the_by_product_in_the_gas_eV": {"r²SCAN+rVV10": -0.16, "rev-vdW-DF2": -0.16, "optB88-vdW": -0.21, "HSE06-D3(BJ)": -0.16, "ωB97M-V": -0.19, "spread": "0.05 eV (31%)"}, "desorption_barrier_of_the_by_product_eV": "The products lie under 0.1 eV higher apart than where the path ended, which may be a strained state.", "vibrations": "calculated", "log10_prefactor_per_second_at_250_C": 11.5, "notes_on_the_results": {"doubts": ["A stretch of its way has no located saddle, and a higher one may lie there.", "One of its bonds parts where no saddle was located, so its saddle is that of another stage."]}}, "other_reactions": [{"equation": "EtOH → OEt* + H*, by O–H scission, opening one of the face's Si–O bonds", "notes_on_the_results": {"doubts": ["At 250 °C its product mostly falls back.", "A path with a saddle 0.37 eV lower was passed over, for its poorer product or its other stages."]}}]}}, "inhibitor_layers": {"TiN(100)": {"form": "a layer of C₂H₅O from EtOH, held by O–Ti bonds (EtOH → C₂H₅O* + ½ H₂)", "molecules_in_the_cell": 12, "molecules_per_nm2": 6.7, "bonds_to_the_face": {"O–Ti": {"for_each_molecule": 1.0, "mean_Å": 1.82}}, "share_of_the_face_hidden_from_above": 0.98, "widest_opening_from_above_Å": 0.5, "widest_opening_with_one_missing_Å": 2.6, "energy_of_adding_the_first_eV": {"r²SCAN+rVV10": -1.43, "rev-vdW-DF2": -1.22, "optB88-vdW": -1.38, "spread": "0.21 eV (15%)"}, "loss_by_heat": {"equation": "C₂H₅O* → C₂H₅* + O*", "doubts": ["Some of these results are doubtful; see the notes after them."], "reaction_energy_eV": {"r²SCAN+rVV10": 0.72, "rev-vdW-DF2": 0.97, "optB88-vdW": 0.84, "spread": "0.25 eV (35%)"}, "vibrations": "calculated and estimated", "log10_rate_of_crossing_its_top_per_molecule_per_second": {"r²SCAN+rVV10": [-9.0, -4.7, -1.7], "rev-vdW-DF2": [-9.2, -4.8, -1.8], "optB88-vdW": [-8.1, -3.9, -1.1], "spread": [1.1, 0.9, 0.7]}, "notes_on_the_results": {"doubts": ["By r²SCAN+rVV10 at 250 °C its product mostly falls back, so its rate of crossing is an upper limit on its decomposing by this path.", "In C₂H₅O* → C₂H₅* + O* nothing was followed to the gas. Its products lie where the path ended, which may be far above their lowest places. So the molecule may decompose nearly as fast as it crosses that top."]}}, "loss_by_H₂": {"equation": "C₂H₅O* + H₂ → EtOH + H*", "note": "In r²SCAN+rVV10 its top is crossed far faster than this, and the rate is set by the escape of what leaves.", "reaction_energy_with_the_by_product_adsorbed_eV": {"r²SCAN+rVV10": 0.4, "rev-vdW-DF2": 0.48, "optB88-vdW": 0.53, "spread": "0.13 eV (32%)"}, "reaction_energy_with_the_by_product_in_the_gas_eV": {"r²SCAN+rVV10": 2.13, "rev-vdW-DF2": 2.01, "optB88-vdW": 2.23, "spread": "0.22 eV (10%)"}, "vibrations": "calculated", "log10_rate_per_molecule_per_second": {"rev-vdW-DF2": [-15.9, -11.3, -8.1], "optB88-vdW": [-18.5, -13.4, -9.9]}}}, "SiO₂": {"form": "a layer of C₂H₅O from EtOH, held by O–Si bonds, in place of some of the face's OH (EtOH + OH* → C₂H₅O* + H₂O)", "molecules_in_the_cell": 5, "molecules_per_nm2": 3.4, "height_Å": 2.1, "bonds_to_the_face": {"O–Si": {"for_each_molecule": 1.0, "mean_Å": 1.61}}, "hydrogen_bonds": {"the face's O–H to its O": {"for_each_molecule": 0.2, "mean_Å": 2.04}}, "share_of_the_face_hidden_from_above": 0.62, "widest_opening_from_above_Å": 4.2, "widest_opening_with_one_missing_Å": 4.8, "face's_protons_left_in_the_cell": {"O–H": 1}, "energy_of_adding_the_first_eV": {"r²SCAN+rVV10": -0.2, "rev-vdW-DF2": -0.21, "optB88-vdW": -0.29, "HSE06-D3(BJ)": -0.23, "ωB97M-V": -0.24, "spread": "0.09 eV (45%)"}, "loss_by_heat": {"equation": "C₂H₅O* + H* → EtOH", "doubts": ["Some of these results are doubtful; see the notes after them."], "reaction_energy_with_the_by_product_in_the_gas_eV": {"r²SCAN+rVV10": 2.22, "rev-vdW-DF2": 2.04, "optB88-vdW": 2.22, "HSE06-D3(BJ)": 2.13, "ωB97M-V": 2.23, "spread": "0.19 eV (9%)"}, "vibrations": "calculated", "log10_rate_per_molecule_per_second": {"r²SCAN+rVV10": [-8.2, -3.4, -0.4], "rev-vdW-DF2": [-6.0, -1.8, 0.8], "optB88-vdW": [-8.2, -3.4, -0.2], "HSE06-D3(BJ)": [-7.1, -2.7, 0.0], "ωB97M-V": [-8.3, -3.6, -0.7], "spread": [2.3, 1.8, 1.5]}, "notes_on_the_results": {"doubts": ["Another proposed path, which might be lower, came to nothing in DFT.", "The step C₂H₅O* + H* → EtOH uses up a cell's 1 remaining acidic H, so by itself it can take at most 1 of its 5 molecules, and only thins the layer."]}}, "loss_by_H₂": {"equation": "C₂H₅O* + H₂ → EtOH + H*", "doubts": ["Some of these results are doubtful; see the notes after them."], "reaction_energy_with_the_by_product_in_the_gas_eV": {"r²SCAN+rVV10": 1.33, "rev-vdW-DF2": 1.22, "optB88-vdW": 1.37, "HSE06-D3(BJ)": 1.21, "ωB97M-V": 1.31, "spread": "0.16 eV (12%)"}, "vibrations": "calculated", "log10_rate_per_molecule_per_second": {"r²SCAN+rVV10": [-22.4, -17.4, -14.0], "rev-vdW-DF2": [-21.8, -16.9, -13.6], "optB88-vdW": [-22.5, -17.4, -14.0], "HSE06-D3(BJ)": [-22.2, -17.2, -13.8], "ωB97M-V": [-23.6, -18.4, -14.8], "spread": [1.8, 1.5, 1.2]}, "notes_on_the_results": {"doubts": ["One of its bonds parts where no saddle was located, so its saddle is that of another stage."]}}, "notes_on_the_results": {"doubts": ["By r²SCAN+rVV10 this form wouldn't be taken up in 100 s at 100 Pa and then stay for a second, between 100 and 300 °C, so the layer may not form."]}}}, "precursor_on_a_full_layer": {"TiN(100)": {"cell": "1.78 nm², with 256 atoms in the slab and its layer, 2×2 k-points and a cutoff of 540 eV", "doubts": ["Some of these results are doubtful; see the notes after them."], "not_searched": ["No further reaction was searched, since in the learned potential the precursor reacts freely with the face itself."], "whole_molecule": {"held_by": "the charge that it has traded with the surface, with no bond or hydrogen bond, going by distances", "shortest_distances_Å": {"its O to an inhibitor's H": 2.35}, "height_of_its_Ru_above_the_undisturbed_layer's_highest_heavy_atom_Å": 2.4, "bader_charge_of_the_bound_molecule_e": -0.59, "binding_energy_eV": {"r²SCAN+rVV10": -1.09, "rev-vdW-DF2": -0.93, "optB88-vdW": -1.1, "spread": "0.17 eV (16%)"}, "vibrations": "estimated", "desorption": {"log10_prefactor_per_second_at_250_C": 15.4, "log10_rate_constant_per_second": {"r²SCAN+rVV10": [3.7, 6.0, 7.5], "rev-vdW-DF2": [5.7, 7.6, 8.8], "optB88-vdW": [3.6, 5.9, 7.4], "spread": [2.1, 1.7, 1.4]}}}, "notes_on_the_results": {"doubts": ["The bound precursor is partly or wholly an ion, with no bond to the face or the layer. Such ions repel, so this binding holds only for about one to a cell, and doesn't show that they would fill the sites. No hybrid checked that transfer of charge, which semilocal functionals tend to overstate."]}}, "SiO₂": "It wasn't calculated, since this layer isn't shown to stay at any of these temperatures, by any of the methods."}, "precursor_on_a_layer_with_one_molecule_missing": {"TiN(100)": {"cell": "1.78 nm², with 248 atoms in the slab and its layer, 2×2 k-points and a cutoff of 540 eV", "whole_molecule": {"held_by": "bonding of its O to the face's Ti, bonding of its Ru to an inhibitor's O and bonding of its Ru to the face's N", "shortest_distances_Å": {"its O to the face's Ti": 1.72}, "height_of_its_Ru_above_the_undisturbed_layer's_highest_heavy_atom_Å": -2.1, "bader_charge_of_the_bound_molecule_e": -1.88, "binding_energy_eV": {"r²SCAN+rVV10": -6.67, "rev-vdW-DF2": -5.25, "optB88-vdW": -5.69, "spread": "1.42 eV (21%)"}, "vibrations": "estimated", "desorption": {"log10_prefactor_per_second_at_250_C": 17.8, "log10_rate_constant_per_second": {"r²SCAN+rVV10": [-61.3, -46.2, -35.9], "rev-vdW-DF2": [-44.4, -32.5, -24.5], "optB88-vdW": [-49.7, -36.8, -28.0], "spread": [16.9, 13.7, 11.4]}}}, "reactions": "No further reaction was searched, since in the learned potential the precursor reacts freely with the face itself. The products of scission of its Ru–O bond didn't keep their bonds as DFT relaxed them."}, "SiO₂": "It wasn't calculated, since this layer isn't shown to stay at any of these temperatures, by any of the methods."}, "comparison": {"about": "These are calculated steps on ideal slabs, and no forecast of whether or where a film grows, even where the methods agree. A rule that we built on such steps called 22 of 50 published cases of selective deposition rightly (44%), where always saying “no selectivity” gets 25. What follows comes from the same states as the rates above. The precursor's uptake is how often an empty site gains it for at least a second. Where the bound molecule stays that long, every collision is assumed to count, less any that a calculated saddle before that state turns back. Otherwise it's the collisions times the chance of its likeliest reaction that leaves its central atom there. It has a range where a product can fall back or carry that atom off, or where the whole molecule, if it ignored its neighbours, would fill most sites but leaves within a second, as the further step that uses that state up takes a second or no time. Where r²SCAN+rVV10 has a by-product leave within that second, its calculated exit is the further step, and gives no range. By our own criterion the inhibitor stays where a lone molecule takes the layer's form within 100 s at 100 Pa, and then can't return to the gas within a second. A form that loses an H to a metal, or an acidic one to a bare metallic nitride's N or a metal's adsorbed O (whose hop to the metal is assumed), stays instead unless it's over 0.2 eV uphill in free energy, with that H adsorbed or gone as H₂ at 0.1 Pa, and always where we lack the H's energy. The layer is then taken to be complete, unless heat removes one of its molecules, or takes one over the top of a scission on a metal (other than a β hydrogen's), within a second, which may only thin it, and the precursor then has no rate. Nor has it where a form that wouldn't last crosses such a top, or loses one of two fragments other than H, sooner than it returns to the gas. Otherwise, where no form stays the surface is taken to be clean, though a few molecules may still break there, and where only another form does, whose layer wasn't calculated, the precursor has no rate. A layer is full by our own cut-off on what a further molecule gains, and a missing molecule's site is as it was before the inhibitor came. Further bonds, cross-links and reactions of a molecule's leftover ligands are left out, and only a few sorts of loss were searched. A form that has given off a by-product is assumed not to return, though on a hydroxylated oxide it might, by taking a neighbouring OH's proton.", "the_inhibitor's_fate": {"TiN(100)": {"r²SCAN+rVV10": ["stays", "stays", "stays"], "rev-vdW-DF2": ["stays", "stays", "stays"], "optB88-vdW": ["stays", "stays", "stays"]}, "SiO₂": {"r²SCAN+rVV10": ["reacts too slowly to stay", "reacts too slowly to stay", "reacts too slowly to stay"], "rev-vdW-DF2": ["reacts too slowly to stay", "reacts too slowly to stay", "reacts too slowly to stay"], "optB88-vdW": ["reacts too slowly to stay", "reacts too slowly to stay", "reacts too slowly to stay"], "HSE06-D3(BJ)": ["reacts too slowly to stay", "reacts too slowly to stay", "reacts too slowly to stay"], "ωB97M-V": ["reacts too slowly to stay", "reacts too slowly to stay", "reacts too slowly to stay"]}}, "log10_of_the_precursor's_uptake_on_TiN(100)_over_that_on_SiO₂": {"without the inhibitor": {"r²SCAN+rVV10": ["11.3 to 23.4", "10.0 to 22.0", "9.1 to 21.1"], "rev-vdW-DF2": ["12.2 to 24.7", "10.7 to 23.1", "9.6 to 21.9"], "optB88-vdW": ["10.1 to 22.2", "9.0 to 21.1", "8.2 to 20.3"], "spread": [2.5, 2.0, 1.6]}}, "at_250_C": {"the inhibitor": "By r²SCAN+rVV10, on TiN(100) the inhibitor stays, and on SiO₂ it reacts too slowly to stay. On TiN(100) the layer's form lasts only if the H that it loses is carried off. On SiO₂ the inhibitor would react in about 10^2.5 s, so a longer dose or a slightly lower barrier would leave some of it.", "without the inhibitor": "By r²SCAN+rVV10, on TiN(100) the precursor binds by 8.8 eV and stays, and is assumed to be taken up at every collision, which is an upper limit, as any barrier on its way in is left out. On TiN(100) its bound state already has a bond far longer than in the gas, and so is partly reacted. On SiO₂ the precursor is taken up by reacting (O–H* + RuO₄ → O–RuO₃(OH)*), at under 10^-10 s⁻¹, or at about 10^-6 s⁻¹ if that product, which can fall back, is used up at once. Its calculated uptake is at least tenfold faster on TiN(100) by all 3 methods."}}, "run_times": {"about": "Measured hours of all the calculations that this pair draws on, most of which other records share. A card is a GPU.", "programs": ["dft", "dft", "PET-MAD-S 1.6.0", "dft-python", "simple-dftd3 1.7"], "r²SCAN+rVV10": {"core_hours": 1966.81}, "rev-vdW-DF2": {"core_hours": 175.55}, "optB88-vdW": {"core_hours": 238.73}, "HSE06-D3(BJ)": {"core_hours": 0.36, "card_hours": 0.14}, "ωB97M-V": {"core_hours": 0.96, "card_hours": 0.25}, "searches, and other runs": {"core_hours": 890.02, "card_hours": 0.21}}}